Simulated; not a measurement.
{"material": "amorphous La₂O₃", "defect": "Yb in place of La", "method": "These results are calculated by density functional theory, in the hybrid HSE06 unless a key names another functional. The film is modelled by 6 periodic cells, with no surface, which were chosen from 9 for a low energy and a wide gap. First the learned potential PET-MAD-S 1.6 quenched them from the melt at about 400 K/ps, with springs to keep hot anions from pairing. r²SCAN then aged each by keeping whichever of over 100 local disturbances lowered it, and r²SCAN+rVV10 relaxed it to zero stress. Plain r²SCAN then relaxed its atoms once more. Each site is a random La atom of a cell. The film only relaxes about the defect, and isn't melted or annealed with it, so an impurity that was there during growth may be bonded otherwise. Our plane-wave PAW DFT code relaxed each charge at fixed volume and spin, first in r²SCAN (500 eV) from distorted starts and from the neighbouring charges' structures, and then in HSE06 (450 eV) from the best of those, at Γ. Spin–orbit coupling and zero-point motion are left out. Charged cells have Kumagai and Oba's correction, and vertical levels that of Gake et al., both in our own code, with the film's dielectric constants from perturbation theory in r²SCAN, at Γ in one to three of its cells.", "known_error": "In our tests, mostly on vacancies, H and main-group guests in oxides and nitrides, a site's thermodynamic level in HSE06 moved by 0.05 eV in VASP at the same structures (root mean square), by 0.2 in a cell four times as large, and by 0.2 with 60% more starts, which moved a mean of six sites by 0.1. Most hardly moved, and a few by 1 eV or more. Those starts moved HSE06's vertical levels by 0.4 eV, and formation energies in both HSE06 and r²SCAN by 0.2, apart from two sites in Si₃N₄. Where we compared them, HSE06's gaps of such cells lay from about 1.5 eV under measured ones (SiO₂ and AlN) to about 1 over (Nb₂O₅), so whether a level near an edge is in a real film's gap isn't settled.", "check_against_measurements": "In HSE06, eleven vertical levels in amorphous oxides were 0.9 eV from measured absorption, photoemission and detrapping energies (root mean square), which misses our bar of 0.6, though an absorption also has the attraction that these leave out. The error in a change was 1.2 eV, against 2.1 for predicting none. HSE06's thermodynamic levels in two silicate glasses failed against redox potentials in melts: under 80% of pairs were in order, and changes were worse than predicting none. A melt compensates each charge and these cells don't, and the errors follow the defect's charge, by about 1 eV for each unit.", "warnings": ["Where a relaxed state has an unpaired hole on the film's anions, its spin was only tried parallel to the 4f shell's."], "definitions": "A level is the Fermi level at which two relaxed charges are equal in energy, whatever barrier lies between them. A vertical level keeps the atoms of its first charge, and has no attraction between electron and hole. Each method's edges are its own highest filled and lowest empty levels of the same cell with nothing added. They can be tail states, and they and the film's own traps can lie on the miscoordinated atoms that a fast quench leaves. U is the level at which a charge gains an electron less that at which it loses one. It is given only at sites where every carrier is on or beside the defect, and the spin on the Yb changes in both steps with no bond between anions made or broken, so its mean needn't be the difference of the mean levels. A carrier counts as spread if under about half of it lies in a sphere of 15 atoms' volume. So small a cell can't hold a shallow, hydrogen-like state. A state with no unpaired electron is spin-restricted. Each method has its own state of each charge, which is the lowest that it found, except that one with a spread carrier has to be 0.7 eV lower to count, and one with a carrier trapped elsewhere 0.5 eV. Charges that weren't tried can be lower, as the film itself can trap further carriers. A bond is any contact within 0.45 Å of the covalent radii's sum that no third atom bridges at over 80°. Formation energies have the Fermi level at the method's own valence edge, and exchange atoms with fcc Yb and double hcp La. They leave out what the glass itself gained, where undoing the defect shows a gain. If the Yb held all the change, its formal valence would be the charge plus 3. An atom's spin or share is that in its Voronoi cell.", "charges_tried": ["+1", "0", "−1"], "site": "1 of 6", "place_angstrom": [2.45, 8.18, 7.1], "bonds_of_the_La_that_was_there_in_r2scan": "O at 2.36, O at 2.38, O at 2.40, O at 2.45, O at 2.57, O at 2.70 Å", "the_host_cells_atoms_by_number_of_bonds_in_r2scan": {"La": {"5": 2, "6": 22, "7": 17, "8": 1}, "O": {"3": 2, "4": 44, "5": 15, "6": 2}}, "structure_before_relaxing_made_from_the_r2scan_host": {"lattice_angstrom": [[12.027, 0.23, 0.23], [0.225, 12.414, -0.317], [0.245, -0.328, 12.133]], "positions_angstrom": {"La1": [8.21, 11.82, 6.51], "La2": [6.06, 0.1, 10.28], "La3": [2.31, 11.12, 9.7], "La4": [4.23, 10.18, 3.52], "La5": [5.82, 3.58, 11.82], "La6": [10.24, 11.91, 10.28], "La7": [8.06, 4.83, 2.61], "La8": [2.68, 5.59, 10.48], "La9": [1.64, 2.22, 10.28], "La10": [10.46, 7.85, 5.32], "La11": [8.44, 8.94, 8.68], "La12": [3.69, 0.41, 1.14], "La13": [8.68, 6.9, 11.78], "La14": [6.08, 7.59, 5.55], "La15": [1.89, 1.33, 4.78], "La16": [4.69, 2.47, 7.89], "La17": [1.86, 6.72, 3.96], "La18": [10.92, 2.04, 8.06], "La19": [7.89, 3.05, 5.91], "La20": [10.48, 9.98, 0.78], "La21": [12.02, 8.44, 9.94], "La22": [5.65, 0.74, 4.33], "La23": [10.21, 0.74, 4.25], "La24": [6.44, 10.21, 0.36], "La25": [6.69, 5.4, 8.74], "La26": [4.8, 11.11, 6.89], "La27": [12.77, 10.44, 3.64], "La28": [10.15, 3.08, 11.61], "La29": [5.02, 7.0, 1.94], "La30": [11.16, 4.2, 4.68], "La31": [8.05, 9.98, 3.64], "La32": [12.13, 0.87, 1.32], "La33": [2.09, 3.74, 1.67], "La34": [11.43, 6.48, 1.63], "La35": [10.75, 5.68, 8.29], "La36": [7.64, 1.15, 1.41], "La37": [1.79, 4.49, 6.97], "La38": [4.96, 8.41, 9.93], "La39": [-0.36, 10.62, 6.63], "La40": [4.68, 4.27, 4.52], "La41": [2.13, 8.89, 0.52], "O42": [6.67, 15.31, 3.55], "O43": [10.18, 0.83, 12.66], "O44": [6.18, 3.08, 9.66], "O45": [8.02, 11.68, 11.45], "O46": [12.71, 5.19, 3.24], "O47": [3.74, 9.72, 8.36], "O48": [10.08, 10.51, 5.04], "O49": [8.19, 8.41, 5.53], "O50": [3.61, -0.27, 5.23], "O51": [4.93, 5.98, 10.16], "O52": [11.24, 11.61, 2.31], "O53": [4.13, 9.05, 5.65], "O54": [0.99, 9.72, 8.24], "O55": [7.79, 3.27, 0.75], "O56": [0.81, 8.76, 5.38], "O57": [8.37, 9.17, 1.33], "O58": [9.26, 3.05, 3.93], "O59": [9.66, 4.15, 6.99], "O60": [2.84, 3.67, 8.86], "O61": [6.36, 1.2, 6.61], "O62": [0.34, 0.31, 9.21], "O63": [3.15, 6.08, 5.79], "O64": [12.26, -0.14, 5.5], "O65": [0.18, 1.83, 3.12], "O66": [6.65, 5.93, 0.74], "O67": [6.82, 10.91, 8.23], "O68": [5.76, 1.3, 12.34], "O69": [12.46, 2.97, 6.36], "O70": [11.65, 3.73, 9.54], "O71": [9.92, 6.11, 3.69], "O72": [10.47, 8.05, 7.76], "O73": [12.19, 3.25, 0.33], "O74": [6.25, 5.93, 3.83], "O75": [5.4, -0.7, 2.39], "O76": [9.75, 11.13, 8.1], "O77": [3.37, 2.08, 2.91], "O78": [2.57, 8.07, 10.4], "O79": [2.37, 11.26, 1.96], "O80": [3.37, 2.91, 5.96], "O81": [1.17, 6.3, 8.57], "O82": [11.95, 6.03, 6.03], "O83": [6.0, 8.74, 3.21], "O84": [3.52, 5.35, 2.78], "O85": [7.18, 8.46, 10.69], "O86": [1.92, 6.2, 12.65], "O87": [3.96, 0.41, 8.9], "O88": [8.23, 12.45, 3.33], "O89": [9.57, 5.42, 0.74], "O90": [2.79, 8.46, 2.81], "O91": [9.47, 1.61, 9.86], "O92": [2.41, 12.83, 11.41], "O93": [6.44, 10.93, 5.06], "O94": [6.06, 4.38, 6.74], "O95": [6.32, 7.57, 7.95], "O96": [8.83, 6.16, 9.56], "O97": [11.71, 8.67, 2.54], "O98": [3.4, 3.55, 11.76], "O99": [4.47, 8.76, 0.38], "O100": [9.95, 9.49, 10.46], "O101": [0.57, 10.22, 11.31], "O102": [11.13, 7.52, 11.95], "O103": [4.73, -1.43, 11.38], "O104": [9.4, 1.2, 6.42], "Yb105": [2.45, 8.18, 7.1]}}, "gap_in_hse06_ev": 4.92, "gap_in_r2scan_ev": 3.86, "levels": [{"charges": "+1/0", "above_valence_edge_in_hse06_ev": 0.55, "below_conduction_edge_in_hse06_ev": 4.37, "above_valence_edge_in_r2scan_ev": -0.02, "notes_on_hse06": ["Here the spin changes on the atoms beside the Yb, and hardly on the Yb itself."]}, {"charges": "0/−1", "above_valence_edge_in_hse06_ev": 3.66, "below_conduction_edge_in_hse06_ev": 1.26, "above_valence_edge_in_r2scan_ev": 2.45}], "vertical_levels": [{"from_charge": "+1", "to_charge": "0", "above_valence_edge_in_hse06_ev": 2.45, "below_conduction_edge_in_hse06_ev": 2.47}, {"from_charge": "0", "to_charge": "−1", "above_valence_edge_in_hse06_ev": 4.89, "below_conduction_edge_in_hse06_ev": 0.04}, {"from_charge": "−1", "to_charge": "0", "above_valence_edge_in_hse06_ev": 2.28, "below_conduction_edge_in_hse06_ev": 2.64}], "states_in_hse06": [{"charge": "+1", "unpaired_electrons": 2, "carriers": "on or beside the defect", "lowest_of_the_charges_tried_at_fermi_levels": "below 0.55 eV", "formation_energy_in_r2scan_ev": 1.11, "correction_included_in_hse06_ev": 0.02, "bonds_of_the_added_Yb": "O at 2.21, O at 2.22, O at 2.29, O at 2.32, O at 2.33, O at 2.35 Å", "atoms_with_most_spin": [{"atom": "Yb105", "spin": 0.97}, {"atom": "O53", "spin": 0.53, "from_the_added_atom_angstrom": 2.3, "bonds": "Yb at 2.32, La at 2.50, La at 2.56, La at 2.59 Å"}, {"atom": "O47", "spin": 0.45, "from_the_added_atom_angstrom": 2.2, "bonds": "Yb at 2.22, La at 2.40, La at 2.45, La at 2.86 Å"}], "other_minima": [{"uncorrected_energy_over_this_in_hse06_ev": -0.34, "unpaired_electrons": 2, "carriers": "some trapped elsewhere in the film"}, {"uncorrected_energy_over_this_in_hse06_ev": 0.26, "unpaired_electrons": 2}], "unpaired_electrons_tried_in_either_method": [0, 2], "starts": {"HSE06": 4, "r²SCAN": 16}, "largest_force_ev_per_angstrom": 0.04, "relaxed_positions_of_atoms_that_moved_over_0.15_angstrom": {"La6": [10.29, 12.04, 10.19], "La10": [10.44, 7.85, 5.51], "La11": [8.49, 9.1, 8.75], "La13": [8.63, 6.78, 11.88], "La14": [6.17, 7.7, 5.71], "La25": [6.82, 5.22, 8.8], "La28": [10.08, 3.2, 11.56], "La29": [5.08, 7.05, 2.1], "La32": [12.08, 1.03, 1.33], "La35": [10.66, 5.57, 8.41], "La38": [5.08, 8.26, 9.9], "La40": [4.71, 4.39, 4.67], "O44": [6.09, 2.9, 9.7], "O47": [3.88, 9.31, 8.03], "O48": [10.25, 10.46, 4.96], "O49": [8.21, 8.62, 5.68], "O51": [5.07, 5.89, 10.19], "O53": [4.01, 9.06, 5.82], "O54": [1.13, 9.59, 8.17], "O59": [9.54, 4.14, 7.09], "O62": [0.26, 0.13, 9.07], "O63": [3.03, 6.22, 5.89], "O66": [6.65, 5.87, 0.92], "O70": [11.81, 3.73, 9.43], "O71": [9.94, 6.26, 3.8], "O72": [10.34, 7.89, 7.98], "O74": [6.31, 6.01, 4.05], "O77": [3.12, 2.01, 2.72], "O78": [2.78, 8.06, 10.43], "O81": [1.35, 6.48, 8.47], "O82": [11.84, 5.99, 6.16], "O83": [6.03, 8.76, 3.36], "O89": [9.57, 5.4, 0.92], "O90": [2.92, 8.41, 2.86], "O94": [6.02, 4.26, 6.84], "O95": [6.6, 7.42, 8.04], "O96": [8.88, 5.43, 10.0], "O97": [11.94, 8.78, 2.23], "O99": [4.63, 8.71, 0.42], "O100": [10.12, 9.68, 10.42], "O101": [0.78, 10.02, 11.27], "O102": [10.97, 7.46, 11.87], "Yb105": [2.3, 8.1, 7.06]}}, {"charge": "0", "unpaired_electrons": 1, "carriers": "on or beside the defect", "lowest_of_the_charges_tried_at_fermi_levels": "above 0.55 eV and below 3.66 eV", "formation_energy_in_r2scan_ev": 1.09, "bonds_of_the_added_Yb": "O at 2.14, O at 2.22, O at 2.22, O at 2.25, O at 2.27 Å", "atoms_with_most_spin": [{"atom": "Yb105", "spin": 0.99}], "unpaired_electrons_tried_in_either_method": [1], "starts": {"HSE06": 3, "r²SCAN": 11}, "failed_starts_in_either_method": {"It passed its time limit.": 1}, "largest_force_ev_per_angstrom": 0.051, "relaxed_positions_of_atoms_that_moved_over_0.15_angstrom": {"La10": [10.44, 7.88, 5.52], "La11": [8.44, 9.07, 8.75], "La14": [6.13, 7.79, 5.61], "La35": [10.66, 5.55, 8.47], "La39": [-0.25, 10.74, 6.66], "La40": [4.75, 4.4, 4.67], "O48": [10.25, 10.48, 4.97], "O49": [8.21, 8.63, 5.61], "O54": [1.08, 9.57, 8.12], "O62": [0.23, 0.07, 9.01], "O63": [3.03, 6.4, 6.04], "O66": [6.63, 5.88, 0.89], "O71": [9.93, 6.26, 3.8], "O72": [10.28, 7.85, 7.94], "O74": [6.29, 6.05, 4.0], "O77": [3.17, 2.05, 2.76], "O81": [0.96, 6.11, 8.81], "O82": [11.88, 6.04, 6.16], "O84": [3.53, 5.41, 2.93], "O89": [9.57, 5.39, 0.91], "O96": [8.8, 5.55, 9.93], "O97": [11.91, 8.78, 2.27], "O100": [10.06, 9.6, 10.42], "O101": [0.72, 10.05, 11.26], "O102": [10.99, 7.46, 11.9], "Yb105": [2.53, 8.42, 6.89]}}, {"charge": "−1", "unpaired_electrons": 0, "carriers": "on or beside the defect", "lowest_of_the_charges_tried_at_fermi_levels": "above 3.66 eV", "formation_energy_in_r2scan_ev": 3.54, "correction_included_in_hse06_ev": 0.08, "bonds_of_the_added_Yb": "O at 2.29, O at 2.33, O at 2.36, O at 2.52, O at 2.58 Å", "unpaired_electrons_tried_in_either_method": [0], "starts": {"HSE06": 1, "r²SCAN": 12}, "largest_force_ev_per_angstrom": 0.029, "relaxed_positions_of_atoms_that_moved_over_0.15_angstrom": {"La10": [10.43, 7.82, 5.51], "La11": [8.46, 9.09, 8.76], "La14": [6.13, 7.73, 5.61], "La32": [12.1, 1.02, 1.35], "La33": [2.1, 3.9, 1.68], "La35": [10.68, 5.57, 8.46], "La40": [4.7, 4.39, 4.67], "O49": [8.21, 8.58, 5.57], "O56": [0.68, 8.76, 5.27], "O71": [9.93, 6.22, 3.79], "O72": [10.29, 7.87, 7.93], "O74": [6.28, 6.02, 3.97], "O77": [3.19, 2.07, 2.79], "O78": [2.65, 7.93, 10.4], "O81": [0.99, 6.11, 8.77], "O89": [9.57, 5.39, 0.9], "O95": [6.48, 7.51, 7.99], "O96": [8.82, 5.51, 9.95], "O97": [11.88, 8.78, 2.22], "O100": [10.09, 9.63, 10.41], "O101": [0.77, 10.0, 11.3], "O102": [10.98, 7.45, 11.87], "Yb105": [2.54, 8.32, 7.01]}}]}